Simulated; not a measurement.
{"formula": "Hf4PdAg", "space_group": "P4/mmm", "property": "orbital make-up of the electronic states", "method": {"name": "r²SCAN, with Löwdin's projections of the states", "program": "our DFT code", "known_error": "In our tests on 61 crystals, our DFT code and VASP agreed within 0.05 eV on a centre and 1 point on a share nine times in ten, but another choice of orbitals often changes a share by 10 to 60% of itself, and typically moves a centre by 0.1 eV, or by 0.3 for an early metal's d and 0.7 for a metal's p."}, "notes": ["Our DFT code projects the states on free atoms' orbitals, made orthogonal by Löwdin's method, and our own script averages over energy, so counts and shares are approximate.", "A shell's centre is the mean energy of the middle 80% of its filled states, over all its element's atoms, and its marks are the means around their 10% and 90% points. Its count includes its share of the bonds, so a formally empty shell has one too.", "Energies are from the Fermi level, and states are counted down to −12 eV, or −17 for Hf 5d. A shell may have gaps between its marks, so its centre is a mean and needn't be a level. Weight in a distant band can pull a mark far out, and the centre too.", "Densities of states are of both spins, and are converged to about 5%, except beside narrow peaks and in dips. Those at the Fermi level are averaged over about 0.1 eV, so beside a steep edge they take in its tail.", "The rest of the states lies in shells that aren't named, such as most elements' outer s, or in no orbital, as between the atoms. Most metals' empty p shells aren't projected on, so their neighbours' counts and shares take in part of that weight.", "These states are calculated without spin–orbit coupling, which would split Hf 5d."], "structure": {"cell": {"a": 3.228, "c": 11.436}, "sites": [["Hf", "2g", 0, 0, 0.3299], ["Hf", "2h", 0.5, 0.5, 0.1531], ["Pd", "1a", 0, 0, 0], ["Ag", "1d", 0.5, 0.5, 0.5]], "relaxed_in": "r²SCAN", "starting_structure": "a calculated one from the Materials Project"}, "values": {"filled_shells": {"Hf 5d": {"electrons_per_atom": 3.0, "centre_eV": -1.77, "lower_mark_eV": -4.6, "upper_mark_eV": -0.4}, "Pd 4d": {"electrons_per_atom": 9.2, "centre_eV": -3.9, "lower_mark_eV": -4.8, "upper_mark_eV": -2.2}, "Ag 4d": {"electrons_per_atom": 9.7, "centre_eV": -5.42, "lower_mark_eV": -6.0, "upper_mark_eV": -4.4}}, "states_at_the_fermi_level_per_eV_per_atom": 0.6, "mean_states_per_eV_per_atom_in_ranges_from_the_fermi_level": {"−1.5 to 0 eV": 0.97, "−0.3 to 0 eV": 0.58, "0 to 0.3 eV": 0.54, "0 to 1.5 eV": 0.71}, "shares_at_the_fermi_level_percent": {"Hf 5d": 67, "Pd 4d": 10, "Ag 4d": 2, "the rest": 21}, "states_at_the_fermi_level_per_eV_per_atom_of_its_element": {"Hf 5d": 0.6, "Pd 4d": 0.37, "Ag 4d": 0.056}}, "ground_state": {"method": "r²SCAN", "program": "our DFT code", "energy_above_hull_meV_per_atom": 2, "magnetic_order": "none"}, "notes_on_the_results": {"notes": ["Within 1.5 eV of the Fermi level the density of states, per eV and atom and averaged over about 0.1 eV, is highest (1.77) at −0.90 eV. It stays above half of that from −1.43 to −0.73 eV. Within 1.5 eV of the Fermi level it is lowest (0.30) at +0.45 eV."]}, "run_times": {"this_property": ["Our DFT code, r²SCAN single point with density of states (6 atoms, 363 k-points, 2,400-point k-mesh for the density of states): 53 s on 4 vCPUs (AMD EPYC)."]}}